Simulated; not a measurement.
{"formula": "La2Pd2O5", "space_group": "P4_2/m", "property": "point defect", "of": {"defect": "interstitial H"}, "method": {"name": "r²SCAN supercell at one k-point, searched from several starting structures in PBEsol, corrected for its size, and set against HSE06's band edges", "program": "VASP 6.6.1, with our DFT code for the band edges and the permittivity, and pydefect 0.10.1 for the correction", "known_error": "Hydrogen's levels were 0.07 eV from measured ones on average in eight semiconductors; formation energies were 0.5 eV off for Schottky and Frenkel pairs, nearly all in halides, and a like calculation of neutral oxygen vacancies was 0.8 eV off."}, "notes": ["Charges from +1 to −1 were calculated, in a supercell of 72 atoms whose images lie 11.0 Å apart. There, at one mean-value k-point, away from Γ, VASP relaxed 15 defect structures with PBEsol, and then, with r²SCAN, the best at each charge that the defect held. A relaxation stops, often at its first step in the second functional, once it is predicted to gain under 4 meV more in the first or 8 meV in the second, and that gain is counted. One that runs out of steps may have up to 50 meV left. The size correction (after Kumagai and Oba) uses a static permittivity of 17.4 to 18.0 by axis.", "Each charge's spin was chosen at a k-point that splits degenerate levels, and in PBEsol unless another came close there, so a higher one may be the true one. Only its likeliest places were calculated, so a lower one may have been missed. Only the nearest neighbours are listed, so longer bonds may be left out. In such a compound of Pd, HSE06's gap may be too wide as well as too narrow, and the levels' depths err with it. The edges' error also passes into the formation energies of charged states, and of those with a shallow or localised carrier.", "The remaining notes are on the crystal's structure and ground state.", "In our tests on compounds of Rh, Ir, Pd, Pt or Au with oxygen or a halogen, the gap in r²SCAN was typically 30 to 50% narrower than HSE06's, which may itself be too wide."], "values": {"host_band_gap_eV": 2.87, "stable_charges": [1, -1], "transition_levels": [{"charges": "+1/-1", "above_valence_band_eV": 2.31, "below_conduction_band_eV": 0.56}], "formation_energy_with_fermi_level_at_valence_band_top_eV": {"+1": -0.07, "0": 2.46, "-1": 4.55}, "formation_energy_with_fermi_level_in_mid_gap_eV": 1.36, "growth_for_these_energies": {"favours_the_defect": "most", "chemical_potentials_from_elements_at_0_K_eV": {"H": -1.02}, "in_equilibrium_with": ["elemental Pd", "solid La(OH)₃ from the Materials Project", "solid LaO(OH) from the Materials Project"]}, "unpaired_electrons": {"+1": 0, "-1": 2}, "capture_of_a_carrier": {"charge_before": -1, "captures": "hole", "zero_phonon_line_eV": 2.09, "relaxation_energy_eV": 0.57, "mean_phonon_energy_meV": 129, "huang_rhys_factor": null, "classical_barrier_to_nonradiative_capture_eV": 1.0, "emission_peak_if_radiative_eV": 1.52, "emission_width_at_300_K_eV": 0.64}}, "structure": {"cell": {"a": 6.711, "c": 5.625}, "sites": [["La", "4j", 0.1078, 0.2632, 0], ["Pd", "4j", 0.4052, 0.6898, 0], ["O", "2e", 0, 0, 0.25], ["O", "8k", 0.2018, 0.5944, 0.2423]], "relaxed_in": "r²SCAN", "starting_structure": "a measured one from the Crystallography Open Database"}, "ground_state": {"method": "r²SCAN", "program": "our DFT code", "energy_above_hull_meV_per_atom": 0, "magnetic_order": "none"}, "notes_on_the_results": {"notes": ["Aligned by the mean electrostatic potential, HSE06's valence-band top lies 0.78 eV below r²SCAN's, and its conduction-band bottom 0.64 eV above r²SCAN's, whose gap is 1.45 eV with the supercell's settings. Unless it is said below, a deep level stays put while those edges move, so its depth changes by that edge's shift.", "The level (+1/−1) takes more than one electron at once (negative U), and there the charge 0 lies 0.23 eV higher.", "At a charge of +1, it has 1 O at 0.98 Å. At a charge of −1, with two unpaired electrons and 54% of the atoms' spin on one Pd, it has 1 Pd at 1.69 Å.", "From H₂ gas at 1000 K and 1 bar, whatever else that would form, H⁺ costs −0.39 eV with the Fermi level at the valence-band top.", "At a charge of −1 the defect can capture a hole from the valence-band top, which frees 2.09 eV. The atoms then move, by 1.9 amu^½ Å in mass-weighted distance, and give 0.57 eV to phonons, so the emission peaks at 1.52 eV. Of that relaxation, 0.17 eV is the correction for the cell's size, mostly for the ions' polarisation beyond it. The motion and its forces are only those within the cell. By the forces that set off that motion, the phonons' mean energy is 129 meV, and so the Huang–Rhys factor is 4.4. That makes the band 0.64 eV wide at half its height in the cold, and 0.64 eV at 300 K. The two states' parabolas cross 1.0 eV up, which is the classical barrier to capture without light. Any error in HSE06's gap passes into these energies. This capture is at the level (0/−1), 2.09 eV above the valence-band top and 0.79 eV below the conduction-band bottom. That isn't among the levels above, since the state at a charge of 0 misses being stable by 0.23 eV where it comes nearest. In that state, with one unpaired electron and 52% of the atoms' spin on one Pd, it has 1 Pd at 1.53 Å. Stiff modes rule the phonons' mean energy, and far softer ones the atoms' motion, so that Huang–Rhys factor can't be trusted. The hole is taken from its band's edge, though by this method it first traps itself in this crystal, by 0.23 eV, which would lower the zero-phonon line by as much. In our tests in GaN, this method's emission peaks were 0.15 to 0.9 eV too low.", "H₂ and O₂ are taken as no richer than at 1000 K and 1 bar, and all else is at 0 K. Steam and hydrogen's other gaseous compounds are counted only as solids at 0 K, so in a crystal that hydrogen reduces easily the true formation energy is higher. With the Fermi level less than 0.07 eV above the valence-band top its energy is below zero, so it would form until it had pushed the Fermi level back."]}, "run_times": {"this_property": ["Our DFT code, r²SCAN single point (18 atoms, 36 k-points): 9 s on 4 vCPUs (AMD EPYC).", "Our DFT code, HSE06 single point with band energies (18 atoms, 54 k-points, bands at 2 k-points): 1.9 min on 16 vCPUs (AMD EPYC).", "Our DFT code, r²SCAN single point with band energies (18 atoms, 90 k-points, bands at 4 k-points): 11 s on 4 vCPUs (AMD EPYC).", "Our DFT code, r²SCAN DFPT Γ-point phonons, permittivity and Born charges with their ground state (18 atoms, 54 k-points, further k-points of its own for the field's response): 55 s on 16 vCPUs (AMD EPYC).", "pydefect, finite-size charge corrections, 19 runs: 1 to 3 s each on 4 vCPUs, summing to 42 s.", "Its runs, timed or not, include those on the perfect crystal, and any on an element, but not those behind its hull of competing phases."]}}